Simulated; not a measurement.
{"step": "Ir(CH2CHCH2)3* → Ir(CH2CHCH2)2* + CH2CHCH2*", "covered_by": "CO*, 14 in the cell, or 7.7 a nm²", "face": "Ir(211)", "about": "Part of a network of reactions for the thermal atomic layer deposition of Ir on itself. The slab was cut from the crystal at rev-vdW-DF2's lattice (a = 3.859 Å), and is 8.5 Å thick, with its lowest 50% of atoms held. It has (111) terraces three atoms wide, between (100) steps. In rev-vdW-DF2's tests of this slab with Cl, CO and an adatom, a finer k-mesh than the energies' moved an energy of adsorption by up to 0.008 eV (0.4%), a wider cell (where the site was the same) by 0.009 eV (0.5%), and more held layers by 0.02 eV (1.2%), where the percentages are of those energies' mean size.", "method": "Plane-wave PAW DFT in our DFT code. rev-vdW-DF2 made the structures and vibrations, from starts that learned potentials proposed, and r²SCAN+rVV10, optB88-vdW and RPBE are single points on those structures. optB88-vdW is close kin to rev-vdW-DF2, so their agreement shows little. RPBE has no dispersion, so it binds large fragments too weakly, to the slab and to each other. A star marks what is adsorbed. Energies are electronic, with no zero-point energy unless they say so. PET-MAD ran with D3 dispersion. The slab is Ir120, with its lowest 60 atoms held, in a cell of 1.82 nm² by 25 Å, with a dipole correction. Its k-mesh is 2×2 shifted for structures and 2×2 shifted for energies, which are extrapolated from a Gaussian smearing of 0.2 eV. Each energy had a search for lower electronic states. rev-vdW-DF2's also tested for a magnet, and the other methods have spin only where it found one. In a bond or a structure the slab's atoms are marked (s) and the layer's (l), and z is from the slab's highest atom under the layer alone. Atoms count as bonded within 1.22 times the sum of their covalent radii plus 0.1 Å, and hollows of different stacking aren't told apart. Wavenumbers are with the slab held still, so by the reduced mass the stretch of a bond to one of its atoms is too low, by up to about half where that atom is much the lighter. The layer is held still too, so the stretch of a heavy atom's bond to one of its light atoms can be several times too low. The layer's copies are spectators, and whatever the equation names is added to them. Every structure has that same count, which stay whole on the slab but are arranged anew, and its energy is taken against the layer alone, as its own search arranged it, which needn't be the lowest way. What is added can squeeze the spectators into the rest of a small cell, which can cost more than on a wide face at this coverage. Only a metal atom that is added, bare or in a complex, may bond to spectators, and not if one of its ligands is their like. Any other bond to one counts as another species, and so as another step. Whether such a layer would form, or last at a process's temperature, isn't tested here. Each reactant and product is at its lowest found, in a cell of its own with the whole layer. But Ir(CH2CHCH2)3* was sought by landing the free molecule, so a lower form may lie behind a barrier. A path may pass through such a form, and the values still count from the given one.", "the_layer_alone_in_rev-vdW-DF2": {"copies_by_their_bonds": {"C to 1 Ir": 14}}, "search": "The learned potential PET-MAD began 32 scans, tried tops in 112 further arrangements of the spectators, and refined the lowest. DFT tried 2 of its lowest paths, and a lower one may exist. Moves between sites, of the spectators too, are taken to be faster than the step.", "known_errors": ["Against 15 barriers of small molecules on Ru, Rh, Ir and NiAl, derived from measurements (three are those of functionals that match molecular beams, one of them RPBE), the mean absolute error was 0.41 eV (46% of the mean size) in rev-vdW-DF2, 0.50 (55%) in r²SCAN+rVV10, 0.35 (39%) in optB88-vdW and 0.16 (18%) in RPBE. On average rev-vdW-DF2 put the 7 from the gas 0.56 eV (77%) too low, the 5 splittings on the surface 0.29 eV (31%) too low and the 3 recombinations 0.28 eV (22%) too high. In rev-vdW-DF2, 29 differences between them of over 0.2 eV (0.87 on average) were 58% off, and 86% had the right sign. So rev-vdW-DF2 missed our pass mark (0.2 eV and 25%, with differences under 50% off and 85% right in sign). RPBE met it. Trends between faces are barely tested. No measured case had a halogen, a precursor or a large ligand, or was on Mo or a silicide.", "In all 26 whole reactions that were checked against tabulated enthalpies (of metal halides, carbonyls and RuO₄), all four methods put the way from the gaseous precursor to the film too far uphill, by a mean 1.6 to 1.9 eV a molecule (47% to 57% of the mean size). Their spread doesn't show this error, and how it's shared among the steps is unknown.", "That check is of clean faces. Among spectators only two values were checked, water's binding among O on Ru and CO's barrier to burning among O on Rh (with 0.44 of a layer, against the measured 0.5), and the mean absolute error was 0.18 eV (20% of the mean size) in rev-vdW-DF2, 0.33 (37%) in r²SCAN+rVV10, 0.18 (21%) in optB88-vdW and 0.27 (30%) in RPBE. These are too few for a pass.", "A lower arrangement may exist. A fragment that is no step's reactant has seldom had such a start.", "Of 161 random states and tops on covered faces, a search twice as long from another seed found one lower by over 0.1 eV for 29 (18%), by 1.12 eV at most, and only a higher one for 25. It found one for 1 of the 2 that had none.", "In 14 random cases with no spin in the narrower cells, VASP's r²SCAN+rVV10 gave the saddles' heights over their two ends within 0.008 eV of this program's on average (1.0% of their mean size), and 0.04 eV at worst."], "outcome": "The top is a saddle that was converged on DFT's forces, with a negative curvature along its mode. DFT relaxations from its two sides gave the structures before and after it. Those could stop at 0.05 eV/Å, so either may be a shelf and no true minimum.", "top_above_the_reactants_eV": {"covered": {"rev-vdW-DF2": 0.37, "r²SCAN+rVV10": 0.31, "optB88-vdW": 0.43, "RPBE": 0.67, "range": "0.36 eV, 81% of their mean size (0.12 eV without RPBE)"}, "clean": {"rev-vdW-DF2": 0.21, "r²SCAN+rVV10": 0.23, "optB88-vdW": 0.19, "RPBE": 0.16}}, "top_above_the_free_molecule_eV": {"covered": {"rev-vdW-DF2": -2.13, "r²SCAN+rVV10": -2.8, "optB88-vdW": -2.16, "RPBE": 2.2, "range": "5.00 eV, 215% of their mean size (0.67 eV without RPBE)", "signs": "differ, but only by RPBE's"}, "clean": {"rev-vdW-DF2": -5.31, "r²SCAN+rVV10": -6.09, "optB88-vdW": -5.13, "RPBE": -2.7}}, "rise_of_the_top_from_the_clean_face_eV": {"rev-vdW-DF2": 3.18, "r²SCAN+rVV10": 3.28, "optB88-vdW": 2.97, "RPBE": 4.9, "range": "1.93 eV, 54% of their mean size (0.31 eV without RPBE)", "signs": "agree"}, "rates": {"about": "By transition-state theory, at kT/h over the highest in free energy of the top and the two sides, with no tunnelling, diffusion or count of equivalent paths. Where two fragments meet, a constant is per site, and is to be multiplied by both coverages. The adsorbate's atoms vibrate harmonically on a rigid slab, with imaginary modes and those under 50 cm⁻¹ raised to that, which understates the entropy of what is loosely bound. They leave out the layer's own vibrations and the entropy of its arrangements. The products apart have no energy here, so no rise to them is counted.", "°C": [200, 300, 400], "forward": {"rev-vdW-DF2_zero_point_change_to_the_top_eV": -0.04, "rev-vdW-DF2_prefactor_over_the_top_at_300_°C_per_s": "2.1e+12", "log10_rate_constant_per_s": {"rev-vdW-DF2": [8.8, 9.4, 9.8], "r²SCAN+rVV10": [9.4, 10.0, 10.3], "optB88-vdW": [8.1, 8.9, 9.4], "RPBE": [5.6, 6.8, 7.6], "range": [3.8, 3.2, 2.7], "range_without_RPBE": [1.3, 1.1, 0.9]}}, "from_the_gas": {"about": "Of an ideal gas that is trapped at every collision, and then either leaves or takes this step, on 15 sites a nm². It assumes a free way to where the path begins, which may be a ready hole in the layer, so the real chance may be orders of magnitude lower.", "collisions_per_site_and_s_at_10_Pa": [4500.0, 4100.0, 3800.0], "log10_chance_per_collision_if_the_way_in_is_free": {"rev-vdW-DF2": [0.0, 0.0, 0.0], "r²SCAN+rVV10": [0.0, 0.0, 0.0], "optB88-vdW": [0.0, 0.0, 0.0], "RPBE": [-30.7, -26.6, -23.6], "range": [30.7, 26.6, 23.6], "range_without_RPBE": [0.0, 0.0, 0.0]}}}, "in_rev-vdW-DF2": {"apart": {"Ir(CH2CHCH2)3*": "Ir to 3 Ir; C to 1 Ir (×4)"}, "along_the_path": {"before": {"eV_against_the_top_on_the_structures_mesh": -0.27, "parting_Ir1–C23_Å": 2.12, "bonded": "Ir to 3 Ir; C to 1 Ir (×5)"}, "top": {"eV_against_the_top_on_the_structures_mesh": 0.0, "parting_Ir1–C23_Å": 2.27, "bonded": "Ir to 3 Ir; C to 1 Ir (×5); C to 2 Ir"}, "after": {"eV_against_the_top_on_the_structures_mesh": -0.36, "parting_Ir1–C23_Å": 3.1, "bonded": "Ir to 3 Ir; C to 1 Ir (×6)"}}, "at_the_top": {"bonds_to_the_slab_Å": {"Ir1–Ir(s)": [2.55, 2.6, 2.64], "C2–Ir(s)": [2.11], "C5–Ir(s)": [2.19], "C15–Ir(s)": [2.19], "C18–Ir(s)": [2.1], "C21–Ir(s)": [2.31, 2.5], "C23–Ir(s)": [2.39]}, "own_bonds_Å": {"C2–C5": 1.49, "Ir1–C7": 2.1, "C5–C7": 1.49, "Ir1–C10": 2.17, "Ir1–C13": 2.13, "C10–C13": 1.42, "C13–C15": 1.48, "C18–C21": 1.45, "Ir1–C23": 2.27, "C21–C23": 1.47}, "bader_charge_e": 0.08, "bader_charges_e": {"Ir1": 0.36, "C2": -0.13, "C5": -0.09, "C7": -0.1, "C10": -0.12, "C13": -0.09, "C15": -0.11, "C18": -0.12, "C21": -0.1, "C23": -0.14}, "work_function_eV": {"the_layer_alone": 6.36, "with_it": 5.57}, "wavenumbers_cm-1": "158i 83 88 121 129 142 151 160 194 213 223 231 284 343 372 383 401 423 424 488 493 518 534 586 629 666 687 720 729 762 844 883 886 897 911 940 971 977 981 1007 1013 1022 1032 1040 1065 1101 1156 1164 1178 1181 1188 1303 1332 1347 1379 1381 1402 1412 1419 1443 2930 2932 2953 2964 2982 2987 3006 3012 3013 3025 3049 3089 3092 3096 3133", "to_the_nearest_spectators_Å": ["H24–O(l) 2.31", "H19–O(l) 2.34", "H22–C(l) 2.36"], "structure_Å": "Ir1 0.00 0.00 1.60; C2 1.07 3.90 1.95; H3 1.94 4.53 2.20; H4 0.19 4.21 2.53; C5 1.36 2.45 2.05; H6 2.43 2.22 2.19; C7 0.46 1.60 2.87; H8 -0.48 2.10 3.15; H9 0.93 1.18 3.77; C10 -1.23 -0.87 3.16; H11 -1.87 -0.12 3.64; H12 -0.66 -1.49 3.85; C13 -1.61 -1.37 1.89; H14 -2.51 -0.95 1.43; C15 -1.14 -2.67 1.34; H16 -1.99 -3.37 1.24; H17 -0.37 -3.09 1.99; C18 2.46 -3.40 2.02; H19 3.33 -3.97 2.36; H20 1.56 -3.62 2.60; C21 2.74 -1.99 1.77; H22 3.79 -1.74 1.60; C23 1.94 -0.92 2.36; H24 2.54 -0.05 2.62; H25 1.32 -1.29 3.19; Ir(s) -0.84 -0.04 -0.86; Ir(s) 1.73 -0.95 -0.02; Ir(s) 1.11 1.77 -0.02; Ir(s) 0.58 4.36 -0.05; Ir(s) -0.33 -2.68 -0.70; Ir(s) 2.22 -3.62 -0.05; O(l) 4.55 0.98 2.10; O(l) 5.64 -4.22 2.12; C(l) 6.08 -1.42 1.19"}}, "notes": ["In RPBE the reactant lies above the free molecule at this structure, so barriers and rates from that state mean little there."], "doubts": ["The barrier to getting through the layer from the gas has no estimate here, and may be what limits this step."], "run_times": ["a search for a fragment's layers with the learned potential PET-MAD (196 atoms): 5,091 s on 16 vCPUs (AMD EPYC).", "anneals by molecular dynamics, and relaxations with a learned potential, and not DFT (148 atoms): 40 s on one shared H100.", "relaxations with a learned potential, and not DFT (148 atoms): 1 s on one shared H100.", "rev-vdW-DF2 relaxation of a slab in our DFT code, 4 runs (148 atoms): 504 to 1,521 s each on 16 vCPUs (AMD EPYC, Intel Xeon).", "rev-vdW-DF2 single point on a slab in our DFT code, with a search for lower electronic states, 3 runs (148 to 173 atoms): 111 to 583 s each on 16 vCPUs (AMD EPYC, Intel Xeon).", "a search for a fragment's poses with the learned potential PET-MAD (145 atoms): 1,991 s on 16 vCPUs (Intel Xeon).", "a search for a step's saddles with the learned potential PET-MAD, 2 runs (145 to 173 atoms): 3,704 to 4,194 s each on 16 vCPUs (AMD EPYC, Intel Xeon).", "a search for a fragment's poses among spectators with the learned potential PET-MAD (173 atoms): 2,764 s on 16 vCPUs (Intel Xeon).", "rev-vdW-DF2 search for a saddle and its ends in our DFT code, with the learned potential PET-MAD choosing the steps (173 atoms): 2,144 s on 16 vCPUs (AMD EPYC).", "r²SCAN+rVV10 single point on a slab in our DFT code, with a search for lower electronic states, 2 runs (148 to 173 atoms): 434 to 739 s each on 16 vCPUs (Intel Xeon).", "optB88-vdW single point on a slab in our DFT code, with a search for lower electronic states, 2 runs (148 to 173 atoms): 99 to 100 s each on 16 vCPUs (AMD EPYC).", "RPBE single point on a slab in our DFT code, with a search for lower electronic states, 2 runs (148 to 173 atoms): 77 to 148 s each on 16 vCPUs (AMD EPYC, Intel Xeon).", "rev-vdW-DF2 force constants of an adsorbate by finite differences in our DFT code, 5 runs (173 atoms): 1,399 to 4,546 s each on 16 vCPUs (AMD EPYC, Intel Xeon)."]}